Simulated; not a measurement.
{"formula": "Pb8Zn(BO3)6", "space_group": "R-3", "property": "Seebeck coefficient against doping and temperature", "of": {"carriers": "holes"}, "method": {"name": "Boltzmann equation at a constant relaxation time, on r²SCAN's bands with spin–orbit coupling", "program": "The DFT code and BoltzTraP2 26.3.1", "known_error": "In our only tests with gaps over 1 eV in r²SCAN, on three oxides and TiCoSb, whose gaps reach 2.2 eV, it fell short of all 14 measured coefficients, typically by a third."}, "notes": ["BoltzTraP2 interpolated the bands from 100 k-points that symmetry leaves distinct, and misses further points near the edges by about 1 meV.", "Each mass is that of one parabolic band with as many holes and the same conductivity or Seebeck coefficient.", "The values without an axis are for grains of all orientations side by side.", "While one sign of carrier conducts, the coefficient depends on how the relaxation time changes with energy, and not on its length. The second set of values has scattering in proportion to the density of states, which in doped crystals missed measurements by more, nearly always falling short, and sometimes had the wrong sign.", "The highest power factor is sought among the dopings of 10¹⁷ to 10²¹ per cm³ that give the coefficient the carriers' own sign, and leave the Fermi level within 0.5 eV of the gap.", "Doping only moves the Fermi level in the static crystal's bands, which is crude at 10²¹ per cm³. Phonon drag and polarons are left out, and whether the crystal can be so doped or so heated isn't calculated.", "The remaining notes are on the crystal's structure and ground state.", "The gap in r²SCAN is typically 20 to 30% too narrow, by our tests.", "With spin–orbit coupling a gap in r²SCAN is usually too narrow, so it needn't be nearer the real one than the gap without."], "values": {"net_doping_per_cm3": [1e+18, 1e+19, 1e+20, 1e+21], "seebeck_coefficient_microvolt_per_K": {"300 K": [665, 467, 272, 98], "600 K": [742, 543, 346, 153], "900 K": [778, 579, 381, 184]}, "seebeck_coefficient_with_scattering_by_density_of_states_microvolt_per_K": {"300 K": [598, 400, 208, 42], "600 K": [691, 493, 296, 112], "900 K": [742, 543, 346, 154]}, "seebeck_coefficient_by_axis_microvolt_per_K": {"a": {"300 K": [685, 487, 291, 112], "600 K": [758, 560, 362, 168], "900 K": [789, 591, 393, 194]}, "c": {"300 K": [644, 446, 251, 79], "600 K": [718, 520, 322, 128], "900 K": [757, 559, 361, 164]}}, "conductivity_over_relaxation_time_1e18_per_ohm_m_s": {"300 K": [0.0074, 0.074, 0.72, 5.6], "600 K": [0.0048, 0.048, 0.47, 3.9], "900 K": [0.0034, 0.034, 0.34, 3.0]}, "conductivity_over_relaxation_time_by_axis_1e18_per_ohm_m_s": {"a": {"300 K": [0.0057, 0.057, 0.56, 5.0], "600 K": [0.0042, 0.042, 0.42, 3.7], "900 K": [0.0032, 0.032, 0.32, 2.9]}, "c": {"300 K": [0.011, 0.11, 1.0, 6.9], "600 K": [0.0059, 0.059, 0.57, 4.4], "900 K": [0.0038, 0.038, 0.37, 3.1]}}, "fermi_level_below_the_valence_band_top_eV": {"300 K": [-0.14, -0.08, -0.02, 0.07], "600 K": [-0.34, -0.22, -0.1, 0.03], "900 K": [-0.57, -0.39, -0.21, -0.01]}, "conductivity_mass_in_electron_masses": {"300 K": [3.8, 3.8, 3.9, 5.0], "600 K": [5.9, 5.9, 6.0, 7.1], "900 K": [8.2, 8.2, 8.4, 9.5]}, "seebeck_mass_in_electron_masses": {"300 K": [3.8, 3.8, 3.8, 3.5], "600 K": [3.4, 3.4, 3.4, 3.1], "900 K": [3.0, 3.0, 3.0, 2.8]}, "highest_power_factor_over_relaxation_time_1e10_W_per_m_K2_s": {"300 K": 7.0, "600 K": 9.7, "900 K": 10}, "doping_at_that_power_factor_per_cm3": {"300 K": 4e+20, "600 K": 7e+20, "900 K": 9e+20}, "seebeck_coefficient_at_that_power_factor_microvolt_per_K": {"300 K": 168, "600 K": 188, "900 K": 194}, "gap_of_these_bands_eV": 3.19}, "structure": {"cell": {"a": 9.59, "c": 18.251}, "sites": [["Pb", "6c", 0, 0, 0.1907], ["Pb", "18f", 0.0333, 0.2695, 0.5853], ["Zn", "3a", 0, 0, 0], ["B", "18f", 0.0183, 0.6034, 0.5724], ["O", "18f", 0.0081, 0.3999, 0.129], ["O", "18f", 0.03, 0.187, 0.072], ["O", "18f", 0.0663, 0.5596, 0.4138]], "relaxed_in": "r²SCAN", "starting_structure": "a calculated one from the Materials Cloud three-dimensional crystals database, as copied in the data set Massive Atomic Diversity"}, "ground_state": {"method": "r²SCAN", "program": "dft", "energy_above_hull_meV_per_atom": 6, "magnetic_order": "none"}, "notes_on_the_results": {"notes": ["The bands have a gap of 3.19 eV, against a gap of 3.30 eV without spin–orbit coupling.", "Within 0.3 eV of their top, the valence bands have maxima at the zone-boundary point k = (0, 0, 1.5) (one valley), at a point near k = (0.02, 0.15, 1.25) (one valley, 0.27 eV lower) and at the zone-boundary point k = (0, 0, 1.5) (one valley, 0.29 eV lower). Here k is in the reciprocal axes of the conventional cell. Valleys with a barrier of under 15 meV between them count as one."]}, "run_times": {"this_property": ["r²SCAN+SOC single point with band energies, 2 runs (33 atoms, 3×3×3 k-mesh): 26 s (bands at 16 k-points) and 94 s (bands at 124 k-points) on 16 vCPUs (Intel Xeon).", "BoltzTraP2, band interpolation and Boltzmann transport (33 atoms, 19 bands, 100 irreducible k-points): 4 s on 4 vCPUs (AMD EPYC).", "BoltzTraP2, band interpolation and search for valleys (33 atoms, 19 bands, 100 irreducible k-points): 2 s on 4 vCPUs (AMD EPYC).", "Together these used 32 vCPU-minutes."]}}